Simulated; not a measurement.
{"formula": "HoHSe", "space_group": "P-6m2", "property": "piezoelectric response", "method": {"name": "r²SCAN, from the Berry phases and stresses of strained cells, the Born charges and the vibrations at Γ, at 0 K", "program": "our DFT code", "known_error": "In our tests of r²SCAN on three crystals like wurtzite, d₃₃ was 2 to 20% from the measured one, and a soft crystal's coefficients, or those whose electrons' and atoms' parts largely cancel, can be much further off; none of those tests used our PAW files with 4f in the core."}, "notes": ["The H nuclei's zero-point motion is left out, and can change the response greatly where a hydrogen bond is short or a group of atoms turns easily.", "The coefficients are the independent ones of one domain, in Voigt's notation, with x along a and y in the plane of a and b. e is for a held strain, and d for a free crystal. Both change sign in the inverted crystal.", "The remaining notes are on the crystal's structure and ground state.", "Ho is calculated as trivalent, with its 4f electrons held in the core, so their moment and levels are left out. Its PAW file is pslibrary's, regenerated with an added f projector that was set by agreement with VASP.", "The gap in r²SCAN is usually too narrow, but the 4f levels that are left out, above all Pr's and Tb's, can really lie inside a wide gap, and make the real one narrower still."], "caution": "The crystal's structure or ground state is in some doubt; see the notes after the results.", "values": {"largest_longitudinal_e_C_per_m2": 0.32, "largest_longitudinal_d_pC_per_N": 2.4, "largest_shear_d_pC_per_N": 4.7, "size_of_hydrostatic_d_pC_per_N": 0.0, "largest_longitudinal_g_mV_m_per_N": 20.2, "largest_thickness_coupling_k2_percent": 0.5, "largest_shear_thickness_coupling_k2_percent": 1.3, "largest_clamped_film_e31f_C_per_m2": 0.41, "largest_harvesting_figure_GPa": 1.4, "e_C_per_m2": {"e22": 0.32}, "d_pC_per_N": {"d22": 2.4}, "elastic_constants_GPa": {"C11": 188, "C12": 52.1, "C13": 36.9, "C33": 198, "C44": 69.6}}, "structure": {"cell": {"a": 3.803, "c": 3.885}, "sites": [["Ho", "1a", 0, 0, 0], ["H", "1c", "1/3", "2/3", 0], ["Se", "1f", "2/3", "1/3", 0.5]], "relaxed_in": "r²SCAN", "starting_structure": "a calculated one from the Materials Project"}, "ground_state": {"method": "r²SCAN", "program": "our DFT code", "energy_above_hull_meV_per_atom": 0, "magnetic_order_without_4f_moments": "none"}, "notes_on_the_results": {"notes": ["The longitudinal e is largest in size along the lattice's [1 −1 0], at +0.32 C/m². Of that, +0.29 comes from the electrons with the atoms held, and +0.03 from the atoms' shifts.", "A plate's most nearly longitudinal thickness vibration has a coupling k² of up to 0.5%, with the plate's normal along the lattice's [1 −1 0]. Along it, the static permittivity with the cell held is 13.0, and the stiffness against stretching is 188 GPa. A shear thickness vibration's k² is up to 1.3%, with the normal along a. Its motion is along (x, y, z) = (0.00, 1.00, 0.00), with an e of 0.32 C/m² in size and a stiffness at zero field of 67.9 GPa. The static permittivity along that normal is 13.0.", "In a film that its substrate holds in the plane, the transverse coefficient e₃₁,f, which is the charge on its faces for a stretch in the plane, is up to 0.41 C/m² in size, with the film's normal along the lattice's [1 −1 0]. With that normal, e₃₁,f is −0.41 C/m² for a stretch along (x, y, z) = (0.50, 0.87, 0.00), against −0.06 for one across that. Of the −0.41, −0.37 comes from the electrons with the atoms held, and −0.04 from the atoms' shifts. The harvesting figure e₃₁,f²/ε is up to 1.4 GPa, with the normal along the lattice's [1 −1 0], where the film's relative permittivity is 13.0.", "In size, the largest longitudinal d is 2.4 pC/N, along the lattice's [1 −1 0]. The largest voltage coefficient g of a plate with electrodes on its faces, which is d over the free crystal's permittivity, both along its normal, is 20.2 mV m/N, along the lattice's [1 −1 0]. The largest shear coefficient of any cut is 4.7 pC/N in size, with the field along a, and the shear in a plane that contains the field. The crystal isn't polar, so an equal pressure on all sides gives no polarisation.", "The remaining notes are on the crystal's structure and ground state.", "Learned potentials relaxed some other structures of this formula and put them higher, and DFT didn't calculate them, so one may still be lower."]}, "run_times": {"this_property": ["Our DFT code, r²SCAN DFPT Γ-point phonons, permittivity and Born charges with their ground state (3 atoms, 7×7×7 k-mesh, 8×8×8 k-mesh for the field's response in a reduced basis, 2,352-point k-mesh for the sum of the electric susceptibility): 70 s on 4 vCPUs (AMD EPYC).", "Our DFT code, r²SCAN single point with Berry-phase polarisation, 5 runs (3 atoms, 7×7×7 k-mesh): 4 to 11 s each on 4 vCPUs (AMD EPYC), summing to 36 s.", "Together these used 7.1 vCPU-minutes."]}}